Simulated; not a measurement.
{"formula": "ZnGeP2", "space_group": "I-42d", "property": "the gap in a hybrid that is tuned to an exact condition in this crystal", "method": {"name": "an optimally tuned hybrid, starting from the crystal as relaxed in r²SCAN", "program": "Our DFT code; Quantum ESPRESSO 7.5 and the patched development version 8.0dev_s227 for the tuning; Wannier90 4.0.3", "run_in": "an optimally tuned hybrid with spin–orbit coupling", "in_general": "It is a PBE-based variant of Wing et al.'s hybrid (arXiv:2012.03278). Exact exchange has a share 1/ε∞ at long range. At short range it is tuned until removing an electron from a valence Wannier function costs its level's depth. Elements beyond Ni bring spin–orbit coupling. On 16 simple solids' measured cells, ours missed measured gaps by 0.13 eV on average, 0.4 at worst, allowing for omitted zero-point motion. Quantum ESPRESSO gives the energies, Wannier90 the function, pydefect the images' term and our DFT code the bands. Our own scripts find the share and the function's level and spread, and take spin–orbit coupling and off-mesh edges from a simpler hybrid.", "caveats": ["With r²SCAN's permittivity in place of a hybrid's, this version's gaps lay 0.1 eV under the published method's on average in 16 solids, and 0.3 eV under at most."]}, "notes": ["The crystal as relaxed in r²SCAN was calculated, with no atom moved, in a hybrid based on PBE whose share of exact exchange changes smoothly with the distance between electrons, from one value to another, and is half-way at 1.3 Å. That distance, set by a range parameter of 0.2 per bohr, is held fixed. Quantum ESPRESSO and Wannier90 tuned the share, and our DFT code gave the bands."], "structure": {"cell": {"a": 5.447, "c": 10.73}, "sites": [["Zn", "4a", 0, 0, 0], ["Ge", "4b", 0, 0, 0.5], ["P", "8d", 0.2542, 0.25, 0.125]], "relaxed_in": "r²SCAN", "starting_structure": "a measured one from the Crystallography Open Database"}, "values": {"band_gap_by_the_optimally_tuned_hybrid_in_eV": 1.89, "excess_of_the_least_direct_gap_over_the_band_gap_by_the_optimally_tuned_hybrid_in_eV": 0.16, "tuned_share_of_exact_exchange_at_short_range_in_%": 21.4, "spread_of_the_Wannier_function_that_it's_tuned_on_in_Å²": 3.13}, "notes_on_the_results": {"notes": ["At long range the share is 9.5%, the inverse of the electronic permittivity, which by perturbation theory in r²SCAN is 10.6, the mean of the principal values 10.5, 10.5 and 10.7.", "The share at short range was tuned on a Wannier function of the topmost isolated valence bands (11 per formula unit). Of the functions nearest to P, which make up 95% of the levels near the valence top, it had the highest mean level in a first trial. Its centre is at P, and its spread is 3.13 Å².", "In exact theory, taking an electron out of the highest filled level costs just that level's depth. A solid's bands are too spread out to show whether a hybrid obeys this, so it is asked of the function. In a cell of 40 atoms, with 0.21 eV added for the hole's periodic images, taking the electron out cost 0.02 eV more than the depth at a share of 20%, and 0.04 eV less than the depth at a share of 24%. A straight line through those gives the tuned share, 21.4%. An error of a tenth in the images' term would move that by 1.3 points.", "Band gap in the tuned hybrid, with spin–orbit coupling: 1.89 eV, indirect, from Γ to a point near k = (0.14, 0, 1). The least direct gap is 2.05 eV, at Γ. Without the coupling the band gap is 1.91 eV. Here k is in the reciprocal axes of the conventional cell."]}, "run_times": {"this_calculation": ["Our DFT code, r²SCAN DFPT permittivity and Born charges with their ground state (8 atoms, 5×5×5 k-mesh, 6×6×6 k-mesh for the field's response in a reduced basis): 2.5 min on 16 vCPUs (Intel Xeon).", "pydefect, image-charge correction: 2 s on 4 vCPUs (AMD EPYC).", "Our DFT code, PBE-based global hybrid single point with band energies (8 atoms, 5×5×5 k-mesh, bands at 4 k-points): 33 s on 16 vCPUs (AMD EPYC).", "Our DFT code, range-separated hybrid single point (8 atoms, 5×5×5 k-mesh): 79 s on 16 vCPUs (Intel Xeon).", "Our DFT code, r²SCAN+SOC single point with band energies (8 atoms, 36 k-points, with a search for the band edges over many further k-points): 1.7 min on 16 vCPUs (Intel Xeon).", "Our DFT code, PBE-based global hybrid+SOC single point with band energies (8 atoms, 5×5×5 k-mesh, bands at 1 k-point): 2.9 min on 16 vCPUs (AMD EPYC)."]}}